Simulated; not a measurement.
{"material": "amorphous AlNdO₃ on 4H-SiC", "family": "amorphous insulators on GaN and silicon carbide", "design": {"channel": "4H-SiC", "host": "Al", "guest": "Nd", "share": 0.5, "nitrogen": 0}, "what": "one periodic stack of amorphous AlNdO₃ and 4H-SiC(0001), with two interfaces", "formula": "Al20Nd20C120H24O72Si120", "method": "Quenched from the melt with the learned potential PET-MAD, and partly relaxed in r²SCAN (our DFT code) with the channel's inner planes held. The barriers use this stack's line-up, HSE06 edges for the channel, and dielectric-dependent PBE0 edges for the vibrating glass. The channel is two mirrored halves, whose backs are capped with hydrogen and face each other across a gap.", "check_against_measurements": {"summary": "Barriers for holes were compared with 18 photoemission values from three groups, mostly of simple oxides on GaN. A change of insulator within one group's values was 0.63 eV off, against 1.03 eV for predicting no change, but among the metal oxides alone it was hardly better than predicting no change. Barriers for electrons failed the same check (1.6 eV off, no better than no change), and oxynitrides, the interface's own dipole and the other properties are unchecked.", "properties": {"barrier for holes": {"bar": "missed, with an error in a change of 0.63 eV, where 0.5 was allowed and predicting no change gives 1.03", "least_change_taken_as_resolved": "0.65 eV"}}, "failed": {"barrier for electrons": "an error in a change of 1.63 eV, against a bar of 0.50 and 1.60 for predicting no change"}}, "known_limit": "Against 12 measured cases on GaN and SiC, ten of this method's conduction edges were within about 0.8 eV, as often high as low. MgO's was about 3 eV too low, and that of an oxide of Al and Ti 1.5 eV too high. So a change in the barrier for electrons between insulators was no better than predicting none. Where our DFT code holds a lanthanide's 4f shell in the core, it uses pslibrary's PAW files with an added f projector. That projector was set by agreement with VASP, so a repeat in VASP isn't wholly independent.", "caveats": ["The learned potential treated Nd as La. DFT has Nd with its 4f shell in the core, so the edges leave out any 4f levels.", "By our own rule, a cell is partly crystallised if its cations' strongest Bragg peak is over half a perfect crystal's. Glassy ones have 0.15 to 0.4 of it, and some lie between.", "The hybrid's gaps of these glasses can miss those of real films by about 2 eV either way. Silica's is 9.9 eV against a measured 8.9 (Afanas'ev and Stesmans, 2000), and MgO's barriers on GaN are 2.3 eV for holes and 0.1 for electrons, against a measured 1.2 and 2.8 (Supardan and colleagues, 2019)."], "against_photoemission": "This very pair wasn't compared. In the check's Al₂O₃ on 4H-SiC, the insulator's conduction edge over the channel's valence edge is 0.82 eV below one group's measured value, and the barrier for holes is 0.71 eV above one group's measured value. In the check's Al₂Hf₂O₇ on 4H-SiC, the insulator's conduction edge over the channel's valence edge is 0.24 eV below one group's measured value, and the barrier for holes is 1.01 eV above one group's measured value. This design may miss by another amount.", "quench_ps": 13.8, "partly_crystallised": false, "strongest_bragg_peak_of_the_cations": 0.263, "barriers_ev": {"electrons": 1.155, "holes": 1.793}, "r2scan_gap_at_one_k_point_ev": 2.097, "largest_force_left_ev_angstrom": 0.118, "structure_from_learned_potential": {"lattice_angstrom": [[9.228, 5.328, 0.0], [-9.228, 5.328, 0.0], [0.0, 0.0, 46.08]], "sites_fractional": [["Si", 0.0019, 0.4982, 0.5867], ["Si", 0.1663, 0.8333, 0.5956], ["Si", 0.9986, 0.998, 0.5942], ["Si", 0.1688, 0.3296, 0.5962], ["Si", 0.3378, 0.6658, 0.5978], ["Si", 0.3261, 0.1633, 0.5938], ["Si", 0.5012, 0.4952, 0.5956], ["Si", 0.6695, 0.8294, 0.5959], ["Si", 0.4988, 0.0025, 0.5954], ["Si", 0.6659, 0.3294, 0.5949], ["Si", 0.8348, 0.6664, 0.5951], ["Si", 0.8269, 0.16, 0.595], ["C", 0.1704, 0.6664, 0.5821], ["C", 0.331, 0.9977, 0.5811], ["C", 0.1629, 0.1655, 0.5799], ["C", 0.3333, 0.4984, 0.5825], ["C", 0.5017, 0.833, 0.583], ["C", 0.4997, 0.329, 0.5813], ["C", 0.6676, 0.6637, 0.5813], ["C", 0.8311, 0.9971, 0.5812], ["C", 0.6657, 0.1656, 0.5804], ["C", 0.8336, 0.4988, 0.5814], ["C", 0.9998, 0.831, 0.5811], ["C", 0.9995, 0.3291, 0.5823], ["Si", 0.1685, 0.6675, 0.5398], ["Si", 0.3329, 0.9998, 0.5402], ["Si", 0.1662, 0.1668, 0.5397], ["Si", 0.3336, 0.4999, 0.5409], ["Si", 0.5006, 0.8331, 0.5411], ["Si", 0.4997, 0.3323, 0.5403], ["Si", 0.6668, 0.6666, 0.5403], ["Si", 0.8322, 0.999, 0.5403], ["Si", 0.6656, 0.1658, 0.54], ["Si", 0.8326, 0.4999, 0.5394], ["Si", 0.0, 0.8335, 0.5402], ["Si", 0.0001, 0.3318, 0.5397], ["C", 0.1667, 0.5, 0.5265], ["C", 0.3333, 0.8333, 0.5265], ["C", 0.1667, 1.0, 0.5265], ["C", 0.3333, 0.3333, 0.5265], ["C", 0.5, 0.6667, 0.5265], ["C", 0.5, 0.1667, 0.5265], ["C", 0.6667, 0.5, 0.5265], ["C", 0.8333, 0.8333, 0.5265], ["C", 0.6667, 1.0, 0.5265], ["C", 0.8333, 0.3333, 0.5265], ["C", 0.0, 0.6667, 0.5265], ["C", 0.0, 0.1667, 0.5265], ["Si", 0.1667, 0.5, 0.4854], ["Si", 0.3333, 0.8333, 0.4854], ["Si", 0.1667, 1.0, 0.4854], ["Si", 0.3333, 0.3333, 0.4854], ["Si", 0.5, 0.6667, 0.4854], ["Si", 0.5, 0.1667, 0.4854], ["Si", 0.6667, 0.5, 0.4854], ["Si", 0.8333, 0.8333, 0.4854], ["Si", 0.6667, 1.0, 0.4854], ["Si", 0.8333, 0.3333, 0.4854], ["Si", 0.0, 0.6667, 0.4854], ["Si", 0.0, 0.1667, 0.4854], ["C", 0.1667, 0.6667, 0.4717], ["C", 0.3333, 0.0, 0.4717], ["C", 0.1667, 0.1667, 0.4717], ["C", 0.3333, 0.5, 0.4717], ["C", 0.5, 0.8333, 0.4717], ["C", 0.5, 0.3333, 0.4717], ["C", 0.6667, 0.6667, 0.4717], ["C", 0.8333, 0.0, 0.4717], ["C", 0.6667, 0.1667, 0.4717], ["C", 0.8333, 0.5, 0.4717], ["C", 0.0, 0.8333, 0.4717], ["C", 0.0, 0.3333, 0.4717], ["Si", 0.1667, 0.6667, 0.4308], ["Si", 0.3333, 0.0, 0.4308], ["Si", 0.1667, 0.1667, 0.4308], ["Si", 0.3333, 0.5, 0.4308], ["Si", 0.5, 0.8333, 0.4308], ["Si", 0.5, 0.3333, 0.4308], ["Si", 0.6667, 0.6667, 0.4308], ["Si", 0.8333, 0.0, 0.4308], ["Si", 0.6667, 0.1667, 0.4308], ["Si", 0.8333, 0.5, 0.4308], ["Si", 0.0, 0.8333, 0.4308], ["Si", 0.0, 0.3333, 0.4308], ["C", 1.0, 0.5, 0.4172], ["C", 0.1667, 0.8333, 0.4172], ["C", 0.0, 0.0, 0.4172], ["C", 0.1667, 0.3333, 0.4172], ["C", 0.3333, 0.6667, 0.4172], ["C", 0.3333, 0.1667, 0.4172], ["C", 0.5, 0.5, 0.4172], ["C", 0.6667, 0.8333, 0.4172], ["C", 0.5, 1.0, 0.4172], ["C", 0.6667, 0.3333, 0.4172], ["C", 0.8333, 0.6667, 0.4172], ["C", 0.8333, 0.1667, 0.4172], ["Si", 1.0, 0.5, 0.3761], ["Si", 0.1667, 0.8333, 0.3761], ["Si", 0.0, 0.0, 0.3761], ["Si", 0.1667, 0.3333, 0.3761], ["Si", 0.3333, 0.6667, 0.3761], ["Si", 0.3333, 0.1667, 0.3761], ["Si", 0.5, 0.5, 0.3761], ["Si", 0.6667, 0.8333, 0.3761], ["Si", 0.5, 1.0, 0.3761], ["Si", 0.6667, 0.3333, 0.3761], ["Si", 0.8333, 0.6667, 0.3761], ["Si", 0.8333, 0.1667, 0.3761], ["C", 0.1667, 0.6667, 0.3625], ["C", 0.3333, 0.0, 0.3625], ["C", 0.1667, 0.1667, 0.3625], ["C", 0.3333, 0.5, 0.3625], ["C", 0.5, 0.8333, 0.3625], ["C", 0.5, 0.3333, 0.3625], ["C", 0.6667, 0.6667, 0.3625], ["C", 0.8333, 0.0, 0.3625], ["C", 0.6667, 0.1667, 0.3625], ["C", 0.8333, 0.5, 0.3625], ["C", 0.0, 0.8333, 0.3625], ["C", 0.0, 0.3333, 0.3625], ["H", 0.1667, 0.6667, 0.3392], ["H", 0.3333, 0.0, 0.3392], ["H", 0.1667, 0.1667, 0.3392], ["H", 0.3333, 0.5, 0.3392], ["H", 0.5, 0.8333, 0.3392], ["H", 0.5, 0.3333, 0.3392], ["H", 0.6667, 0.6667, 0.3392], ["H", 0.8333, 0.0, 0.3392], ["H", 0.6667, 0.1667, 0.3392], ["H", 0.8333, 0.5, 0.3392], ["H", 0.0, 0.8333, 0.3392], ["H", 0.0, 0.3333, 0.3392], ["Si", 0.0015, 0.5001, 0.9994], ["Si", 0.1674, 0.8383, 0.9997], ["Si", 0.0065, 0.0041, 0.0009], ["Si", 0.165, 0.3341, 0.0001], ["Si", 0.3376, 0.6721, 0.999], ["Si", 0.3361, 0.1723, 0.9996], ["Si", 0.5047, 0.505, 0.9998], ["Si", 0.6698, 0.8367, 0.0015], ["Si", 0.5006, 0.0059, 0.0028], ["Si", 0.6727, 0.3413, 0.9992], ["Si", 0.8332, 0.6701, 0.9999], ["Si", 0.8368, 0.1713, 0.0003], ["C", 0.1693, 0.6703, 0.0119], ["C", 0.3328, 0.0042, 0.0141], ["C", 0.1707, 0.1717, 0.014], ["C", 0.3344, 0.5034, 0.0123], ["C", 0.5014, 0.8366, 0.0142], ["C", 0.5037, 0.3369, 0.0129], ["C", 0.6682, 0.6703, 0.0143], ["C", 0.8373, 0.0036, 0.0134], ["C", 0.6696, 0.1727, 0.0135], ["C", 0.8372, 0.5045, 0.0133], ["C", 0.0009, 0.8349, 0.0138], ["C", 0.0017, 0.3362, 0.0144], ["Si", 0.1671, 0.6672, 0.0541], ["Si", 0.3327, 0.0008, 0.055], ["Si", 0.1675, 0.1677, 0.0548], ["Si", 0.3334, 0.5007, 0.0542], ["Si", 0.4998, 0.8331, 0.0551], ["Si", 0.5007, 0.3338, 0.0544], ["Si", 0.667, 0.6671, 0.0549], ["Si", 0.8342, 0.0007, 0.0547], ["Si", 0.6675, 0.1684, 0.0548], ["Si", 0.8339, 0.5005, 0.0545], ["Si", 0.0, 0.8333, 0.0547], ["Si", 0.0003, 0.3338, 0.0549], ["C", 0.1667, 0.5, 0.0682], ["C", 0.3333, 0.8333, 0.0682], ["C", 0.1667, 1.0, 0.0682], ["C", 0.3333, 0.3333, 0.0682], ["C", 0.5, 0.6667, 0.0682], ["C", 0.5, 0.1667, 0.0682], ["C", 0.6667, 0.5, 0.0682], ["C", 0.8333, 0.8333, 0.0682], ["C", 0.6667, 1.0, 0.0682], ["C", 0.8333, 0.3333, 0.0682], ["C", 0.0, 0.6667, 0.0682], ["C", 0.0, 0.1667, 0.0682], ["Si", 0.1667, 0.5, 0.1093], ["Si", 0.3333, 0.8333, 0.1093], ["Si", 0.1667, 1.0, 0.1093], ["Si", 0.3333, 0.3333, 0.1093], ["Si", 0.5, 0.6667, 0.1093], ["Si", 0.5, 0.1667, 0.1093], ["Si", 0.6667, 0.5, 0.1093], ["Si", 0.8333, 0.8333, 0.1093], ["Si", 0.6667, 1.0, 0.1093], ["Si", 0.8333, 0.3333, 0.1093], ["Si", 0.0, 0.6667, 0.1093], ["Si", 0.0, 0.1667, 0.1093], ["C", 0.1667, 0.6667, 0.123], ["C", 0.3333, 0.0, 0.123], ["C", 0.1667, 0.1667, 0.123], ["C", 0.3333, 0.5, 0.123], ["C", 0.5, 0.8333, 0.123], ["C", 0.5, 0.3333, 0.123], ["C", 0.6667, 0.6667, 0.123], ["C", 0.8333, 0.0, 0.123], ["C", 0.6667, 0.1667, 0.123], ["C", 0.8333, 0.5, 0.123], ["C", 0.0, 0.8333, 0.123], ["C", 0.0, 0.3333, 0.123], ["Si", 0.1667, 0.6667, 0.1639], ["Si", 0.3333, 0.0, 0.1639], ["Si", 0.1667, 0.1667, 0.1639], ["Si", 0.3333, 0.5, 0.1639], ["Si", 0.5, 0.8333, 0.1639], ["Si", 0.5, 0.3333, 0.1639], ["Si", 0.6667, 0.6667, 0.1639], ["Si", 0.8333, 0.0, 0.1639], ["Si", 0.6667, 0.1667, 0.1639], ["Si", 0.8333, 0.5, 0.1639], ["Si", 0.0, 0.8333, 0.1639], ["Si", 0.0, 0.3333, 0.1639], ["C", 1.0, 0.5, 0.1775], ["C", 0.1667, 0.8333, 0.1775], ["C", 0.0, 0.0, 0.1775], ["C", 0.1667, 0.3333, 0.1775], ["C", 0.3333, 0.6667, 0.1775], ["C", 0.3333, 0.1667, 0.1775], ["C", 0.5, 0.5, 0.1775], ["C", 0.6667, 0.8333, 0.1775], ["C", 0.5, 1.0, 0.1775], ["C", 0.6667, 0.3333, 0.1775], ["C", 0.8333, 0.6667, 0.1775], ["C", 0.8333, 0.1667, 0.1775], ["Si", 1.0, 0.5, 0.2186], ["Si", 0.1667, 0.8333, 0.2186], ["Si", 0.0, 0.0, 0.2186], ["Si", 0.1667, 0.3333, 0.2186], ["Si", 0.3333, 0.6667, 0.2186], ["Si", 0.3333, 0.1667, 0.2186], ["Si", 0.5, 0.5, 0.2186], ["Si", 0.6667, 0.8333, 0.2186], ["Si", 0.5, 1.0, 0.2186], ["Si", 0.6667, 0.3333, 0.2186], ["Si", 0.8333, 0.6667, 0.2186], ["Si", 0.8333, 0.1667, 0.2186], ["C", 0.1667, 0.6667, 0.2323], ["C", 0.3333, 0.0, 0.2323], ["C", 0.1667, 0.1667, 0.2323], ["C", 0.3333, 0.5, 0.2323], ["C", 0.5, 0.8333, 0.2323], ["C", 0.5, 0.3333, 0.2323], ["C", 0.6667, 0.6667, 0.2323], ["C", 0.8333, 0.0, 0.2323], ["C", 0.6667, 0.1667, 0.2323], ["C", 0.8333, 0.5, 0.2323], ["C", 0.0, 0.8333, 0.2323], ["C", 0.0, 0.3333, 0.2323], ["H", 0.1667, 0.6667, 0.2555], ["H", 0.3333, 0.0, 0.2555], ["H", 0.1667, 0.1667, 0.2555], ["H", 0.3333, 0.5, 0.2555], ["H", 0.5, 0.8333, 0.2555], ["H", 0.5, 0.3333, 0.2555], ["H", 0.6667, 0.6667, 0.2555], ["H", 0.8333, 0.0, 0.2555], ["H", 0.6667, 0.1667, 0.2555], ["H", 0.8333, 0.5, 0.2555], ["H", 0.0, 0.8333, 0.2555], ["H", 0.0, 0.3333, 0.2555], ["O", 0.9955, 0.5578, 0.7718], ["Al", 0.1803, 0.0103, 0.9453], ["Nd", 0.4024, 0.5737, 0.8403], ["O", 0.1853, 0.3998, 0.7028], ["Nd", 0.3494, 0.4596, 0.9297], ["O", 0.7039, 0.3098, 0.8076], ["O", 0.5108, 0.508, 0.9649], ["Al", 0.3963, 0.1285, 0.8408], ["O", 0.6814, 0.8203, 0.6319], ["O", 0.9028, 0.8252, 0.6803], ["O", 0.3184, 0.0239, 0.9156], ["O", 0.9126, 0.6959, 0.8211], ["Al", 0.0539, 0.6869, 0.7998], ["Nd", 0.0311, 0.682, 0.6662], ["Nd", 0.6176, 0.9306, 0.8675], ["O", 0.6242, 0.6336, 0.6803], ["O", 0.1301, 0.7378, 0.7158], ["Al", 0.1922, 0.9899, 0.8868], ["O", 0.5775, 0.9475, 0.9183], ["O", 0.1657, 0.3151, 0.632], ["O", 0.789, 0.5062, 0.7036], ["O", 0.8481, 0.1831, 0.9651], ["Al", 0.9, 0.979, 0.6962], ["Nd", 0.1478, 0.6892, 0.9239], ["O", 0.4109, 0.9727, 0.8418], ["O", 0.7675, 0.1712, 0.8547], ["O", 0.9101, 0.5989, 0.9167], ["Al", 0.0079, 0.3176, 0.6894], ["O", 0.6829, 0.3345, 0.6304], ["O", 0.4131, 0.4656, 0.7974], ["O", 0.9838, 0.9852, 0.7297], ["Al", 0.7437, 0.9191, 0.8008], ["O", 0.923, 0.2124, 0.9133], ["O", 0.7605, 0.8342, 0.8869], ["O", 0.3198, 0.0516, 0.7398], ["Nd", 0.5335, 0.8843, 0.6661], ["O", 0.6014, 0.8158, 0.8244], ["O", 0.3498, 0.7214, 0.8731], ["O", 0.2125, 0.127, 0.6804], ["O", 0.7177, 0.9306, 0.7015], ["Al", 0.7588, 0.3311, 0.7135], ["O", 0.3877, 0.8385, 0.7497], ["O", 0.0277, 0.0075, 0.9658], ["O", 0.6907, 0.2159, 0.6828], ["O", 0.0039, 0.4867, 0.9639], ["O", 0.3832, 0.4199, 0.8828], ["Al", 0.5179, 0.8611, 0.9514], ["Al", 0.7563, 0.5211, 0.9399], ["O", 0.3585, 0.694, 0.9619], ["Al", 0.2682, 0.7979, 0.8516], ["O", 0.33, 0.1648, 0.9636], ["Al", 0.1253, 0.1445, 0.6496], ["Nd", 0.6278, 0.4858, 0.7928], ["O", 0.7031, 0.0212, 0.777], ["O", 0.1612, 0.8193, 0.6304], ["O", 0.2983, 0.1592, 0.6284], ["Nd", 0.2205, 0.1996, 0.7261], ["Nd", 0.0047, 0.3555, 0.872], ["O", 0.6541, 0.5949, 0.7413], ["Al", 0.7564, 0.7357, 0.6544], ["Al", 0.6267, 0.5151, 0.7067], ["O", 0.1899, 0.6938, 0.821], ["Nd", 0.4471, 0.175, 0.6665], ["O", 0.6836, 0.3561, 0.9629], ["Al", 0.9362, 0.8496, 0.8017], ["Al", 0.7195, 0.3016, 0.8451], ["O", 0.9655, 0.4179, 0.6635], ["Al", 0.7916, 0.2841, 0.6506], ["Nd", 0.5929, 0.7929, 0.739], ["O", 0.1509, 0.3287, 0.9642], ["O", 0.8194, 0.6645, 0.9649], ["Nd", 0.37, 0.5042, 0.6671], ["O", 0.4015, 0.1954, 0.8059], ["O", 0.4987, 0.0017, 0.9671], ["O", 0.8372, 0.6632, 0.631], ["O", 0.9978, 0.999, 0.6292], ["O", 0.1379, 0.4711, 0.9176], ["O", 0.6699, 0.2652, 0.747], ["Nd", 0.8756, 0.2873, 0.7741], ["O", 0.5455, 0.2516, 0.864], ["O", 0.8165, 0.1613, 0.6301], ["Nd", 0.9303, 0.7477, 0.7371], ["O", 0.9298, 0.0026, 0.8143], ["O", 0.1394, 0.8106, 0.8752], ["O", 0.1691, 0.8522, 0.9639], ["O", 0.0688, 0.9791, 0.913], ["Nd", 0.4879, 0.0703, 0.7756], ["Nd", 0.5555, 0.1653, 0.9266], ["O", 0.0757, 0.8504, 0.7814], ["O", 0.984, 0.1486, 0.6783], ["O", 0.6608, 0.8432, 0.9657], ["O", 0.4998, 0.0192, 0.6304], ["O", 0.1617, 0.3722, 0.8368], ["O", 0.4607, 0.3584, 0.7017], ["O", 0.4068, 0.6823, 0.705], ["O", 0.1158, 0.3214, 0.766], ["O", 0.3438, 0.6701, 0.6333], ["O", 0.2373, 0.1012, 0.8569], ["Al", 0.5386, 0.4091, 0.8767], ["O", 0.6198, 0.53, 0.8477], ["Nd", 0.188, 0.2312, 0.8058], ["Nd", 0.193, 0.5602, 0.739], ["Nd", 0.8573, 0.6789, 0.8716], ["O", 0.7736, 0.7874, 0.7814], ["O", 0.507, 0.4892, 0.6301], ["O", 0.9298, 0.3463, 0.7215], ["Nd", 0.8522, 0.9761, 0.9277], ["Al", 0.3052, 0.8965, 0.7224], ["Al", 0.001, 0.3321, 0.9444], ["O", 0.3845, 0.9503, 0.6885], ["O", 0.8582, 0.4559, 0.8615], ["O", 0.6189, 0.4365, 0.9119]]}, "structure_after_r2scan": {"lattice_angstrom": [[9.228, 5.328, 0.0], [-9.228, 5.328, 0.0], [0.0, 0.0, 46.08]], "sites_fractional": [["Si", 0.0008, 0.4973, 0.5874], ["Si", 0.1638, 0.8306, 0.5963], ["Si", 0.9972, 0.9958, 0.5939], ["Si", 0.1668, 0.3269, 0.5964], ["Si", 0.3363, 0.6628, 0.5982], ["Si", 0.327, 0.1644, 0.5945], ["Si", 0.5049, 0.5002, 0.5959], ["Si", 0.668, 0.8298, 0.5962], ["Si", 0.497, 0.0003, 0.5963], ["Si", 0.6629, 0.3277, 0.5949], ["Si", 0.8333, 0.6647, 0.5942], ["Si", 0.8257, 0.1601, 0.595], ["C", 0.1697, 0.6648, 0.5822], ["C", 0.3299, 0.9972, 0.5819], ["C", 0.1627, 0.1642, 0.5801], ["C", 0.3331, 0.4963, 0.5831], ["C", 0.4996, 0.8315, 0.5833], ["C", 0.499, 0.3313, 0.5817], ["C", 0.668, 0.6655, 0.5807], ["C", 0.8304, 0.9971, 0.5813], ["C", 0.6633, 0.1637, 0.5806], ["C", 0.8323, 0.4966, 0.5811], ["C", 0.999, 0.8295, 0.5809], ["C", 0.9992, 0.3286, 0.5823], ["Si", 0.1683, 0.6671, 0.54], ["Si", 0.3325, 0.9997, 0.5408], ["Si", 0.1663, 0.1666, 0.54], ["Si", 0.3337, 0.4992, 0.5412], ["Si", 0.5002, 0.8329, 0.5413], ["Si", 0.4994, 0.3326, 0.5406], ["Si", 0.667, 0.6672, 0.5402], ["Si", 0.8318, 0.9989, 0.5404], ["Si", 0.665, 0.1652, 0.5402], ["Si", 0.8326, 0.4994, 0.5393], ["Si", 1.0, 0.8332, 0.5402], ["Si", 0.0001, 0.3318, 0.5398], ["C", 0.1667, 0.5, 0.5265], ["C", 0.3333, 0.8333, 0.5265], ["C", 0.1667, 1.0, 0.5265], ["C", 0.3333, 0.3333, 0.5265], ["C", 0.5, 0.6667, 0.5265], ["C", 0.5, 0.1667, 0.5265], ["C", 0.6667, 0.5, 0.5265], ["C", 0.8333, 0.8333, 0.5265], ["C", 0.6667, 1.0, 0.5265], ["C", 0.8333, 0.3333, 0.5265], ["C", 0.0, 0.6667, 0.5265], ["C", 0.0, 0.1667, 0.5265], ["Si", 0.1667, 0.5, 0.4854], ["Si", 0.3333, 0.8333, 0.4854], ["Si", 0.1667, 1.0, 0.4854], ["Si", 0.3333, 0.3333, 0.4854], ["Si", 0.5, 0.6667, 0.4854], ["Si", 0.5, 0.1667, 0.4854], ["Si", 0.6667, 0.5, 0.4854], ["Si", 0.8333, 0.8333, 0.4854], ["Si", 0.6667, 1.0, 0.4854], ["Si", 0.8333, 0.3333, 0.4854], ["Si", 0.0, 0.6667, 0.4854], ["Si", 0.0, 0.1667, 0.4854], ["C", 0.1667, 0.6667, 0.4717], ["C", 0.3333, 0.0, 0.4717], ["C", 0.1667, 0.1667, 0.4717], ["C", 0.3333, 0.5, 0.4717], ["C", 0.5, 0.8333, 0.4717], ["C", 0.5, 0.3333, 0.4717], ["C", 0.6667, 0.6667, 0.4717], ["C", 0.8333, 0.0, 0.4717], ["C", 0.6667, 0.1667, 0.4717], ["C", 0.8333, 0.5, 0.4717], ["C", 0.0, 0.8333, 0.4717], ["C", 0.0, 0.3333, 0.4717], ["Si", 0.1667, 0.6667, 0.4308], ["Si", 0.3333, 0.0, 0.4308], ["Si", 0.1667, 0.1667, 0.4308], ["Si", 0.3333, 0.5, 0.4308], ["Si", 0.5, 0.8333, 0.4308], ["Si", 0.5, 0.3333, 0.4308], ["Si", 0.6667, 0.6667, 0.4308], ["Si", 0.8333, 0.0, 0.4308], ["Si", 0.6667, 0.1667, 0.4308], ["Si", 0.8333, 0.5, 0.4308], ["Si", 0.0, 0.8333, 0.4308], ["Si", 0.0, 0.3333, 0.4308], ["C", 1.0, 0.5, 0.4172], ["C", 0.1667, 0.8333, 0.4172], ["C", 0.0, 0.0, 0.4172], ["C", 0.1667, 0.3333, 0.4172], ["C", 0.3333, 0.6667, 0.4172], ["C", 0.3333, 0.1667, 0.4172], ["C", 0.5, 0.5, 0.4172], ["C", 0.6667, 0.8333, 0.4172], ["C", 0.5, 1.0, 0.4172], ["C", 0.6667, 0.3333, 0.4172], ["C", 0.8333, 0.6667, 0.4172], ["C", 0.8333, 0.1667, 0.4172], ["Si", 1.0, 0.5, 0.3761], ["Si", 0.1667, 0.8333, 0.3761], ["Si", 0.0, 0.0, 0.3761], ["Si", 0.1667, 0.3333, 0.3761], ["Si", 0.3333, 0.6667, 0.3761], ["Si", 0.3333, 0.1667, 0.3761], ["Si", 0.5, 0.5, 0.3761], ["Si", 0.6667, 0.8333, 0.3761], ["Si", 0.5, 1.0, 0.3761], ["Si", 0.6667, 0.3333, 0.3761], ["Si", 0.8333, 0.6667, 0.3761], ["Si", 0.8333, 0.1667, 0.3761], ["C", 0.1667, 0.6667, 0.3625], ["C", 0.3333, 0.0, 0.3625], ["C", 0.1667, 0.1667, 0.3625], ["C", 0.3333, 0.5, 0.3625], ["C", 0.5, 0.8333, 0.3625], ["C", 0.5, 0.3333, 0.3625], ["C", 0.6667, 0.6667, 0.3625], ["C", 0.8333, 0.0, 0.3625], ["C", 0.6667, 0.1667, 0.3625], ["C", 0.8333, 0.5, 0.3625], ["C", 0.0, 0.8333, 0.3625], ["C", 0.0, 0.3333, 0.3625], ["H", 0.1667, 0.6667, 0.3392], ["H", 0.3333, 0.0, 0.3392], ["H", 0.1667, 0.1667, 0.3392], ["H", 0.3333, 0.5, 0.3392], ["H", 0.5, 0.8333, 0.3392], ["H", 0.5, 0.3333, 0.3392], ["H", 0.6667, 0.6667, 0.3392], ["H", 0.8333, 0.0, 0.3392], ["H", 0.6667, 0.1667, 0.3392], ["H", 0.8333, 0.5, 0.3392], ["H", 0.0, 0.8333, 0.3392], ["H", 0.0, 0.3333, 0.3392], ["Si", 0.9965, 0.4962, 1.0], ["Si", 0.1656, 0.8362, 0.9999], ["Si", 0.0034, 0.0033, 0.0003], ["Si", 0.1655, 0.3351, 0.999], ["Si", 0.337, 0.6718, 0.9983], ["Si", 0.333, 0.1683, 0.9995], ["Si", 0.505, 0.5048, 0.9982], ["Si", 0.6686, 0.837, 0.0005], ["Si", 0.4987, 0.0044, 0.0026], ["Si", 0.6676, 0.3375, 0.9992], ["Si", 0.8334, 0.6674, 0.9998], ["Si", 0.8356, 0.1697, 0.9996], ["C", 0.1673, 0.6677, 0.0116], ["C", 0.3314, 0.0019, 0.0144], ["C", 0.1686, 0.1712, 0.0134], ["C", 0.3355, 0.5032, 0.0113], ["C", 0.5004, 0.8358, 0.0139], ["C", 0.5001, 0.336, 0.0126], ["C", 0.6675, 0.6697, 0.0134], ["C", 0.8353, 0.0024, 0.0132], ["C", 0.6685, 0.1709, 0.0132], ["C", 0.8336, 0.5011, 0.0138], ["C", 0.9995, 0.8344, 0.0137], ["C", 0.0014, 0.3342, 0.0141], ["Si", 0.1669, 0.6668, 0.0539], ["Si", 0.3324, 0.0003, 0.0549], ["Si", 0.1671, 0.1678, 0.0544], ["Si", 0.3338, 0.5005, 0.0537], ["Si", 0.4997, 0.833, 0.0548], ["Si", 0.4998, 0.3338, 0.0541], ["Si", 0.6667, 0.667, 0.0544], ["Si", 0.8338, 0.0004, 0.0544], ["Si", 0.6675, 0.1681, 0.0545], ["Si", 0.8331, 0.4998, 0.0545], ["Si", 0.9996, 0.8332, 0.0545], ["Si", 0.0002, 0.3331, 0.0546], ["C", 0.1667, 0.5, 0.0682], ["C", 0.3333, 0.8333, 0.0682], ["C", 0.1667, 1.0, 0.0682], ["C", 0.3333, 0.3333, 0.0682], ["C", 0.5, 0.6667, 0.0682], ["C", 0.5, 0.1667, 0.0682], ["C", 0.6667, 0.5, 0.0682], ["C", 0.8333, 0.8333, 0.0682], ["C", 0.6667, 1.0, 0.0682], ["C", 0.8333, 0.3333, 0.0682], ["C", 0.0, 0.6667, 0.0682], ["C", 0.0, 0.1667, 0.0682], ["Si", 0.1667, 0.5, 0.1093], ["Si", 0.3333, 0.8333, 0.1093], ["Si", 0.1667, 1.0, 0.1093], ["Si", 0.3333, 0.3333, 0.1093], ["Si", 0.5, 0.6667, 0.1093], ["Si", 0.5, 0.1667, 0.1093], ["Si", 0.6667, 0.5, 0.1093], ["Si", 0.8333, 0.8333, 0.1093], ["Si", 0.6667, 1.0, 0.1093], ["Si", 0.8333, 0.3333, 0.1093], ["Si", 0.0, 0.6667, 0.1093], ["Si", 0.0, 0.1667, 0.1093], ["C", 0.1667, 0.6667, 0.123], ["C", 0.3333, 0.0, 0.123], ["C", 0.1667, 0.1667, 0.123], ["C", 0.3333, 0.5, 0.123], ["C", 0.5, 0.8333, 0.123], ["C", 0.5, 0.3333, 0.123], ["C", 0.6667, 0.6667, 0.123], ["C", 0.8333, 0.0, 0.123], ["C", 0.6667, 0.1667, 0.123], ["C", 0.8333, 0.5, 0.123], ["C", 0.0, 0.8333, 0.123], ["C", 0.0, 0.3333, 0.123], ["Si", 0.1667, 0.6667, 0.1639], ["Si", 0.3333, 0.0, 0.1639], ["Si", 0.1667, 0.1667, 0.1639], ["Si", 0.3333, 0.5, 0.1639], ["Si", 0.5, 0.8333, 0.1639], ["Si", 0.5, 0.3333, 0.1639], ["Si", 0.6667, 0.6667, 0.1639], ["Si", 0.8333, 0.0, 0.1639], ["Si", 0.6667, 0.1667, 0.1639], ["Si", 0.8333, 0.5, 0.1639], ["Si", 0.0, 0.8333, 0.1639], ["Si", 0.0, 0.3333, 0.1639], ["C", 1.0, 0.5, 0.1775], ["C", 0.1667, 0.8333, 0.1775], ["C", 0.0, 0.0, 0.1775], ["C", 0.1667, 0.3333, 0.1775], ["C", 0.3333, 0.6667, 0.1775], ["C", 0.3333, 0.1667, 0.1775], ["C", 0.5, 0.5, 0.1775], ["C", 0.6667, 0.8333, 0.1775], ["C", 0.5, 1.0, 0.1775], ["C", 0.6667, 0.3333, 0.1775], ["C", 0.8333, 0.6667, 0.1775], ["C", 0.8333, 0.1667, 0.1775], ["Si", 1.0, 0.5, 0.2186], ["Si", 0.1667, 0.8333, 0.2186], ["Si", 0.0, 0.0, 0.2186], ["Si", 0.1667, 0.3333, 0.2186], ["Si", 0.3333, 0.6667, 0.2186], ["Si", 0.3333, 0.1667, 0.2186], ["Si", 0.5, 0.5, 0.2186], ["Si", 0.6667, 0.8333, 0.2186], ["Si", 0.5, 1.0, 0.2186], ["Si", 0.6667, 0.3333, 0.2186], ["Si", 0.8333, 0.6667, 0.2186], ["Si", 0.8333, 0.1667, 0.2186], ["C", 0.1667, 0.6667, 0.2323], ["C", 0.3333, 0.0, 0.2323], ["C", 0.1667, 0.1667, 0.2323], ["C", 0.3333, 0.5, 0.2323], ["C", 0.5, 0.8333, 0.2323], ["C", 0.5, 0.3333, 0.2323], ["C", 0.6667, 0.6667, 0.2323], ["C", 0.8333, 0.0, 0.2323], ["C", 0.6667, 0.1667, 0.2323], ["C", 0.8333, 0.5, 0.2323], ["C", 0.0, 0.8333, 0.2323], ["C", 0.0, 0.3333, 0.2323], ["H", 0.1667, 0.6667, 0.2555], ["H", 0.3333, 0.0, 0.2555], ["H", 0.1667, 0.1667, 0.2555], ["H", 0.3333, 0.5, 0.2555], ["H", 0.5, 0.8333, 0.2555], ["H", 0.5, 0.3333, 0.2555], ["H", 0.6667, 0.6667, 0.2555], ["H", 0.8333, 0.0, 0.2555], ["H", 0.6667, 0.1667, 0.2555], ["H", 0.8333, 0.5, 0.2555], ["H", 0.0, 0.8333, 0.2555], ["H", 0.0, 0.3333, 0.2555], ["O", 0.9783, 0.529, 0.7722], ["Al", 0.1673, 0.0009, 0.9454], ["Nd", 0.3773, 0.557, 0.8397], ["O", 0.1644, 0.3764, 0.7019], ["Nd", 0.3312, 0.4865, 0.9273], ["O", 0.6763, 0.2974, 0.8069], ["O", 0.5213, 0.5135, 0.9622], ["Al", 0.36, 0.0995, 0.8412], ["O", 0.6726, 0.8165, 0.6321], ["O", 0.8663, 0.7922, 0.6783], ["O", 0.2944, 0.025, 0.915], ["O", 0.8787, 0.6735, 0.8186], ["Al", 0.0275, 0.6623, 0.7994], ["Nd", 0.0046, 0.6765, 0.6658], ["Nd", 0.5917, 0.9152, 0.8674], ["O", 0.5941, 0.6134, 0.682], ["O", 0.1018, 0.7185, 0.715], ["Al", 0.1606, 0.9583, 0.8876], ["O", 0.5734, 0.953, 0.9175], ["O", 0.1606, 0.3101, 0.6325], ["O", 0.7646, 0.4908, 0.7048], ["O", 0.8492, 0.1788, 0.9643], ["Al", 0.8707, 0.9507, 0.6935], ["Nd", 0.037, 0.6575, 0.929], ["O", 0.3842, 0.9507, 0.8458], ["O", 0.7418, 0.1581, 0.8551], ["O", 0.8115, 0.5702, 0.9141], ["Al", 0.9872, 0.2999, 0.6888], ["O", 0.671, 0.3292, 0.6303], ["O", 0.3925, 0.4418, 0.7978], ["O", 0.9591, 0.9585, 0.7267], ["Al", 0.7219, 0.9043, 0.8003], ["O", 0.9428, 0.2044, 0.9127], ["O", 0.7386, 0.8267, 0.8867], ["O", 0.3004, 0.036, 0.7383], ["Nd", 0.5079, 0.8574, 0.6661], ["O", 0.5854, 0.797, 0.8247], ["O", 0.3458, 0.7063, 0.8718], ["O", 0.1906, 0.1008, 0.6798], ["O", 0.6915, 0.9109, 0.7008], ["Al", 0.7406, 0.3169, 0.7134], ["O", 0.3629, 0.8165, 0.7495], ["O", 0.02, 0.0085, 0.965], ["O", 0.6712, 0.2052, 0.6825], ["O", 0.987, 0.4761, 0.9647], ["O", 0.347, 0.4145, 0.882], ["Al", 0.5138, 0.8639, 0.9503], ["Al", 0.6762, 0.504, 0.9427], ["O", 0.3619, 0.6927, 0.9615], ["Al", 0.2433, 0.7725, 0.8542], ["O", 0.323, 0.1517, 0.9639], ["Al", 0.1105, 0.1358, 0.6503], ["Nd", 0.6165, 0.487, 0.795], ["O", 0.6755, 0.0043, 0.7768], ["O", 0.1532, 0.8094, 0.631], ["O", 0.3059, 0.1689, 0.6292], ["Nd", 0.1892, 0.1717, 0.725], ["Nd", 0.9804, 0.3439, 0.8716], ["O", 0.6242, 0.5747, 0.7421], ["Al", 0.7047, 0.6848, 0.651], ["Al", 0.5978, 0.4928, 0.7079], ["O", 0.161, 0.6782, 0.8227], ["Nd", 0.4236, 0.1442, 0.668], ["O", 0.6622, 0.3464, 0.9632], ["Al", 0.9144, 0.833, 0.799], ["Al", 0.6915, 0.2874, 0.8451], ["O", 0.9479, 0.4095, 0.6642], ["Al", 0.7743, 0.2749, 0.6506], ["Nd", 0.567, 0.7773, 0.7386], ["O", 0.1566, 0.3408, 0.9627], ["O", 0.8237, 0.6522, 0.9647], ["Nd", 0.3516, 0.4847, 0.668], ["O", 0.3536, 0.1475, 0.8052], ["O", 0.4934, 0.0001, 0.9671], ["O", 0.8268, 0.6514, 0.6298], ["O", 0.9963, 0.9939, 0.6286], ["O", 0.1038, 0.479, 0.9167], ["O", 0.6508, 0.2451, 0.7464], ["Nd", 0.851, 0.2687, 0.7734], ["O", 0.5126, 0.2381, 0.8621], ["O", 0.8147, 0.1635, 0.6298], ["Nd", 0.8993, 0.7243, 0.7358], ["O", 0.9143, 0.9895, 0.8111], ["O", 0.1097, 0.7757, 0.8782], ["O", 0.1598, 0.8452, 0.9641], ["O", 0.031, 0.9204, 0.9151], ["Nd", 0.4668, 0.0603, 0.7742], ["Nd", 0.5239, 0.1589, 0.9282], ["O", 0.0433, 0.8167, 0.7783], ["O", 0.9629, 0.1291, 0.6776], ["O", 0.66, 0.8476, 0.9646], ["O", 0.4961, 0.0111, 0.6315], ["O", 0.1328, 0.3614, 0.8356], ["O", 0.435, 0.336, 0.6998], ["O", 0.3802, 0.6593, 0.7041], ["O", 0.0915, 0.2936, 0.7645], ["O", 0.3411, 0.6587, 0.6338], ["O", 0.1984, 0.0679, 0.8575], ["Al", 0.4944, 0.3849, 0.8776], ["O", 0.5891, 0.516, 0.8497], ["Nd", 0.1665, 0.2202, 0.8057], ["Nd", 0.1636, 0.5361, 0.7375], ["Nd", 0.8208, 0.6682, 0.8694], ["O", 0.7479, 0.7711, 0.7798], ["O", 0.5291, 0.52, 0.6308], ["O", 0.9115, 0.3307, 0.7213], ["Nd", 0.8427, 0.9704, 0.9269], ["Al", 0.2795, 0.8742, 0.7225], ["Al", 0.9961, 0.3279, 0.9434], ["O", 0.3627, 0.9254, 0.6886], ["O", 0.8331, 0.4423, 0.8611], ["O", 0.5393, 0.387, 0.9147]]}, "definitions": "The barrier for holes is the channel's valence edge less the insulator's, and that for electrons is the insulator's conduction edge less the channel's. By our own rule, the glass's valence edge passes over one filled level for every 20 anions, which in oxides usually puts it 0.2 to 0.7 eV under the highest, and with nitrogen can put it further. Its conduction edge passes over up to as many empty levels that are spread over fewer than ten atoms.", "run_times": ["r²SCAN and HSE06 on the channel's crystal in our DFT code (8 atoms): 8 s on 16 vCPUs (Intel Xeon).", "melt, quench and vibrations of the glass with PET-MAD, 6 runs (105 atoms): 1,451 to 5,442 s each on 4 vCPUs (AMD EPYC, Intel Xeon).", "r²SCAN relaxation of the glass in our DFT code, 6 runs (105 atoms): 212 to 627 s each on 16 vCPUs (AMD EPYC, Intel Xeon).", "levels of the glass in our DFT code, once with HSE06 and twice with dielectric-dependent PBE0, 6 runs (105 atoms): 181 to 451 s each on 16 vCPUs (AMD EPYC).", "melt and quench of the insulator on the channel with PET-MAD, 10 runs (280 atoms): 834 to 1,718 s each on 16 vCPUs (AMD EPYC).", "r²SCAN relaxation of the stack in our DFT code, 10 runs (376 atoms): 220 to 692 s each on 16 vCPUs (AMD EPYC, Intel Xeon)."]}